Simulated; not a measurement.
{"formula": "Pd3Pb", "space_group": "Pm-3m", "property": "plasma frequency and Fermi velocity", "method": {"name": "r²SCAN", "program": "The DFT code and BoltzTraP2 26.3.1", "known_error": "In our tests on 28 metals, its plasma frequencies missed the measured ones by 13% in the median and were mostly too high, most of all in the magnets Fe and FeSn, at 1.7 and 2.6 times the measured."}, "notes": ["BoltzTraP2 interpolated the bands from 728 irreducible k-points. The sums over the Fermi surface are at 300 K, without spin–orbit coupling. The plasma frequency is Drude's, unscreened. All electrons are taken to have one mean free path λ, which isn't calculated. Correlations that make electrons heavier are left out."], "values": {"plasma_frequency_eV": 1.82, "rms_fermi_velocity_1e5_m_per_s": 3.5, "resistivity_times_mean_free_path_1e-16_ohm_m2": 61.5}, "structure": {"cell": {"a": 4.071}, "sites": [["Pd", "3c", 0, 0.5, 0.5], ["Pb", "1a", 0, 0, 0]], "relaxed_in": "r²SCAN", "starting_structure": "a measured one from the Crystallography Open Database"}, "ground_state": {"method": "r²SCAN", "program": "dft", "energy_above_hull_meV_per_atom": 0, "magnetic_order": "none"}, "notes_on_the_results": {"notes": ["On their own k-mesh, these sums have 0.17 states per eV and atom at the Fermi level."]}, "run_times": {"this_property": ["r²SCAN single point with band energies, 7 runs (4 atoms, 686 k-points): from 6 s (bands at 55 k-points) to 20 s (bands at 728 k-points) on 4 vCPUs (AMD EPYC), summing to 91 s.", "BoltzTraP2, band interpolation and Boltzmann transport, 4 runs (4 atoms, 6 bands): from 3 s (55 irreducible k-points) to 9 s (728 irreducible k-points) on 4 vCPUs (AMD EPYC), summing to 21 s.", "Together these used 7.5 vCPU-minutes."]}}